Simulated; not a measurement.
{"reaction": "[RhCl(H₂O)₅]²⁺ ⇌ [RhCl(OH)(H₂O)₄]⁺ + H⁺", "what": "Loss of a proton from Rh(III) with 1 × chloride, at a net charge of +2", "ligand": {"name": "chloride", "as_a_neutral_molecule": "HCl", "SMILES_without_its_movable_protons,_and_with_its_donors_numbered": "[Cl-:1]"}, "about": "An equilibrium in water at 25 °C and infinite dilution, of the sort that decides what wet etches, cleans and polishes dissolve and keep in solution. A complex here has one central atom, and is given in its lowest form found, with whatever number of bound waters that has. Ions and ligands are crossed to fill series, so many of these species would really precipitate, polymerise or react further, or form too slowly to be seen, and none of that is considered.", "series": ["Loss of a proton from M(III) with 1 × chloride, at a net charge of +2", "Loss of a proton from Rh(III) with 1 × L, at a net charge of +2", "Loss of a proton from Rh(III) with n × chloride, at a net charge of +3 − n", "Loss of a proton from Rh(III) with 1 × chloride, at a net charge of q"], "method": {"solvent": "There are two models of the water, both inside a continuum. The fuller one gives each solute 12 explicit outer waters, beyond any that are bound to its centre. The other has no outer waters. The continuum has no hydrogen bonds, and hydrates small or highly charged ions too weakly, so without outer waters a reaction that neutralises charge is often too favourable by many powers of ten.", "structures": "The learned potential OrbMol-v2, with a cheap continuum and corrections from DFT, searched the number of bound waters, the donors, the protons' places, the shape and the conformation. The lowest forms were then relaxed in B3LYP-D4 by PySCF, in C-PCM water with SMD's radii, with def2-SVP on H to F, def2-TZVP on heavier atoms (less the main groups' f functions), and diffuse functions on N, chalcogens and halogens. They were ranked by their free energy in ωB97M-V, the main method, less 8 kJ/mol for each bound water, which is our estimate of its gain from outer waters. The lowest was given outer waters, as were any close second and any likely form with one or two more bound waters, which may last only among outer ones. The lowest of those was then taken, by that method and the potential's vibrations, or by DFT's own where those were in doubt. It's used in every method. The model with no outer waters uses the form from which that cluster was begun, which needn't be its own lowest. Except under its clusters, a species is described below as it is with no outer waters.", "outer_waters": "The learned potential searched about 250 arrangements of the outer waters on that form, and B3LYP-D4 relaxed the whole of the likeliest cluster in which the solute keeps its protons and ligands. Its vibrations are from one-sided differences of DFT's forces, less the potential's estimate of their anharmonic error. A solute X has the chemical potential of X(H₂O)₁₂, less that of (H₂O)₁₂ at a twelfth of the liquid's concentration. One minimum so stands for the liquid's many arrangements. Bound waters may come off as it relaxes, which leaves more than 12 outer ones, and those further ones are subtracted at water's own chemical potential. The solute's conformation isn't searched again among the waters, so it may keep an inner hydrogen bond that they would really open. A free ligand, or an ion with only water's ligands, usually has the mean of two or three independent searches. Any CCSD(T) value with outer waters is ωB97M-V's, plus what CCSD(T) changes in the reaction without them, in which each proton is for this counted as H₃O⁺ less H₂O. There is none if a species has another form among the waters.", "free_energies": "All methods share the terms for nuclear motion: a rigid rotor with B3LYP-D4's unscaled harmonic vibrations, from differences of its forces, with Grimme's free-rotor entropy for modes under about 100 cm⁻¹. Small imaginary wavenumbers, which waters' nearly free turns often give, count as real. The terms include the spin's multiplicity and the symmetry number, which for a complex and its clusters is that of its donors on the nearest ideal polyhedron, halved if it's chiral and its ligand isn't. A linear complex has the whole molecule's, if that is larger. Other forms, conformers and orbital degeneracy aren't counted. Solutes are at 1 mol/L, and water is the pure liquid.", "energies": "Final energies are single points by PySCF, in the def2-TZVPD basis with density fitting, in SMD's continuum of water at 25 °C, with SMD18's radii for Br and I and at least 2 Å for each metal. Elements past Kr have def2's scalar-relativistic core potentials, and there is no other relativity, no spin–orbit coupling and no counterpoise correction. The second continuum is C-PCM, with 1.2 times the van der Waals radii (1.32 Å for H, and at least 2.4 Å for metals) and no surface tensions. The values in a vacuum are on the same structures. There most ions with two or more negative charges don't bind their last electrons, which only the basis holds in. CCSD(T) is a composite estimate of its basis limit in a vacuum, with ωB97M-V's solvation energy added: Hartree–Fock in quadruple zeta, MP2's correlation extrapolated from triple and quadruple zeta (both by PySCF), and Psi4's DLPNO-CCSD(T) less its local MP2 in triple zeta, with its normal cut-offs, but for a tight one on pairs and looser ones on triples. The bases are jun-cc-pV(n+d)Z for H, B to F and Al to Cl, cc-pwCVnZ for the d block, and aug-cc-pwCVnZ less its highest diffuse shell for the heavier p block, with core potentials from Cu on. The d block's outer cores and the heavier p block's d shells are correlated, and other cores are frozen. On 14 small reactions of ours, the local approximation was 0.014 eV (0.6% of their mean size) from canonical CCSD(T) on average, and at most 0.04 eV (3%), and bound every complex a little too weakly.", "water": "With outer waters, a water molecule's chemical potential is the step from (H₂O)₁₂ to (H₂O)₁₃, by the means of about 16 searches of each. Without them, it's that of one molecule in the continuum, at 55.34 mol/L.", "protons": "With outer waters, the proton's chemical potential is calculated, as the step from (H₂O)₁₂ to H⁺(H₂O)₁₂. Without them it isn't calculated: its hydration free energy is −1112.5 kJ/mol, which Tissandier and colleagues derived from measurements (as given by Kelly, Cramer and Truhlar, J. Phys. Chem. B 111, 408).", "properties": "Charges, spins and Wiberg's bond orders are of ωB97M-V's orbitals in SMD, in intrinsic atomic orbitals that are built on the free atoms' Hartree–Fock orbitals. The frontier levels are that calculation's too, where the lowest empty one is often a diffuse state, and the dipole is about the centre of mass.", "tests": "Of 464 species that were searched again with twice the starts, 13 came out over 14 kJ/mol lower with outer waters, which is 2.5 powers of ten in a constant, and 13 as much higher. The largest fall was 25 kJ/mol. Of 925 searches of outer waters on ions that had several, 1 ended over 25 kJ/mol above their middle one, or the lower of two. Such a stray is left out, but wouldn't be noticed in a complex with a ligand, which nearly always has only one. In 189 reactions with no outer waters, ωB97M-V/def2-QZVPPD was 2.9 kJ/mol from the main method on average (4.2% of their free energies' mean size). In 189 reactions with no outer waters, ωB97M-V by Psi4 was 0.9 kJ/mol from the main method on average (1.3% of their free energies' mean size).", "runs": "The runs below include those on rival forms, whose warnings needn't apply to the forms that are used."}, "results": [{"model": "with 12 outer waters", "equation": "[RhCl(H₂O)₅]²⁺ ⇌ [RhCl(OH)(H₂O)₄]⁺ + H⁺", "known_error": "Against 183 pKa values of complexes and oxoacids that were measured, or follow from measured constants, ωB97M-V's values with 12 outer waters were 1.6 powers of ten off on average (26% of their mean size), with a mean error of −0.3. The other methods' average misses were: PBE0-D3(BJ) 2.2, r²SCAN-D4 2.6, CCSD(T) 2.1 (on 81). Between like-charged cases that differ only in the ion or the ligand, the 1548 changes were off by 55% of their measured mean size, and 90% of the 1221 of a power of ten or more had the right sign. Within one oxidation state, the 563 changes were off by 80% of their measured mean size, and 85% of the 362 of a power of ten or more had the right sign. The check of ωB97M-V, whose marks were 2 powers of ten, 50% and 85%, was missed. For the 27 with this case's charges, the mean error was −0.4, with a standard deviation of 1.6. For the 4 with this ligand, the mean error was +0.8. Too few have this ion to give an error for those.", "scatter": "Independent searches of one solute's outer waters scatter by about 6 kJ/mol, which here is a standard deviation of about 1.4 in the value.", "pKa": {"ωB97M-V": 1.2, "PBE0-D3(BJ)": -0.3, "r²SCAN-D4": -0.8, "CCSD(T)": 0.6}, "agreement": "The 4 methods differ in sign, and span 2.0, or 167% of ωB97M-V's value. They share the structures and the model of the water, whose errors aren't in that spread."}, {"model": "with no outer waters", "equation": "[RhCl(H₂O)₅]²⁺ ⇌ [RhCl(OH)(H₂O)₄]⁺ + H⁺", "known_error": "Against 184 pKa values of complexes and oxoacids that were measured, or follow from measured constants, ωB97M-V's values with no outer waters were 3.7 powers of ten off on average (61% of their mean size), with a mean error of −1.6. The other methods' average misses were: PBE0-D3(BJ) 3.7, r²SCAN-D4 3.6, LC-ωPBE-D3(BJ) 3.8, CCSD(T) 4.3 (on 98). Between like-charged cases that differ only in the ion or the ligand, the 1583 changes were off by 91% of their measured mean size, and 87% of the 1256 of a power of ten or more had the right sign. Within one oxidation state, the 564 changes were off by 118% of their measured mean size, and 85% of the 363 of a power of ten or more had the right sign. The check of ωB97M-V, whose marks were 2 powers of ten, 50% and 85%, was missed. For the 27 with this case's charges, the mean error was −3.1, with a standard deviation of 2.6. For the 4 with this ligand, the mean error was −2.4. Too few have this ion to give an error for those.", "pKa": {"ωB97M-V": -2.4, "PBE0-D3(BJ)": -0.2, "r²SCAN-D4": -1.8, "LC-ωPBE-D3(BJ)": 0.5, "CCSD(T)": -1.4}, "agreement": "The 5 methods differ in sign, and span 2.9, or 121% of ωB97M-V's value. They share the structures and the model of the water, whose errors aren't in that spread.", "in_another_continuum": {"ωB97M-V in C-PCM": -6.9}}], "free_energy's_parts_kJ_per_mol": {"ωB97M-V energy in a vacuum": 537.8, "ωB97M-V SMD solvation": 617.7, "the protons' cited hydration": -1112.5, "B3LYP-D4 nuclear motion, with spin and symmetry": -56.7, "total with no outer waters": -13.8, "ωB97M-V change to the model with outer waters": 20.8, "total with 12 outer waters": 7.1}, "species": [{"species": "[RhCl(H₂O)₅]²⁺", "spin": "singlet", "spins_tried": ["singlet"], "coordination_number": 6, "shape": "octahedral", "opposite_each_other": ["Cl and H₂O", "H₂O and H₂O", "H₂O and H₂O"], "bonds_to_the_centre": [{"donor": "Cl", "B3LYP-D4_lengths_Å": [2.313], "ωB97M-V_bond_orders": [0.61]}, {"donor": "H₂O", "B3LYP-D4_lengths_Å": [2.047, 2.047, 2.048, 2.048, 2.1], "ωB97M-V_bond_orders": [0.36, 0.36, 0.36, 0.36, 0.27]}], "ωB97M-V_charges_e": {"Rh": 1.33, "Cl": -0.51, "H₂O, on average": 0.24}, "most_positive_proton": {"on": "O", "ωB97M-V_charge_e": 0.454, "B3LYP-D4_bond_length_Å": 0.976}, "ωB97M-V_levels_eV": {"highest filled": -10.592, "lowest empty": -0.881}, "ωB97M-V_dipole_D": 10.49, "ωB97M-V_SMD_solvation_energy_kJ_per_mol": -987.4, "CCSD_T1_diagnostic": 0.0187, "B3LYP-D4_zero_point_energy_kJ_per_mol": 343.6, "symmetry_number": 4, "searched": {"relaxations by the learned potential": 132, "constitutions ranked by DFT": 2, "forms that DFT began to relax": 6}, "B3LYP-D4_harmonic_wavenumbers_cm⁻¹": "40i 17i 109 135 143 156 167 174 177 185 201 219 224 237 348 410 454 460 462 465 630 646 654 678 697 798 802 823 859 864 1588 1593 1597 1600 1607 3676 3682 3687 3691 3702 3745 3753 3756 3760 3774", "B3LYP-D4_atoms_Å": "Rh 0.000 0.000 0.000; Cl 0.752 0.088 -2.185; O -1.435 1.399 -0.419; O -0.718 -0.023 1.973; O 1.351 -1.481 0.417; O -1.375 -1.459 -0.417; O 1.309 1.479 0.538; H 1.976 1.178 1.184; H -1.012 -2.216 -0.914; H 2.221 -1.348 -0.004; H -0.030 0.152 2.641; H -1.609 1.986 0.341; H -1.115 -0.878 2.218; H -1.208 1.986 -1.164; H 1.528 -1.569 1.373; H -2.137 -1.136 -0.934; H 1.815 1.831 -0.219", "its_clusters_with_outer_waters": [{"hydrogen_bonds_given_to_the_outer_waters": 9, "hydrogen_bonds_taken_from_them": 3, "ωB97M-V_charge_on_them_e": 0.76, "B3LYP-D4_bonds_to_the_centre_Å": {"Cl": [2.34], "H₂O": [2.044, 2.048, 2.057, 2.071, 2.079]}, "ωB97M-V_chemical_potential_less_that_with_no_outer_waters_kJ_per_mol": -65.3}], "the_first_cluster's_B3LYP-D4_atoms_Å": "Rh 0.000 0.000 0.000; Cl 0.720 -0.595 -2.145; O -0.838 1.741 -0.705; O -0.750 0.518 1.869; O 0.725 -1.752 0.775; O -1.771 -1.026 -0.320; O 1.746 0.998 0.365; H 2.492 0.408 0.693; H -1.668 -1.669 -1.043; H 1.506 -2.099 0.250; H -0.080 0.726 2.583; H -0.803 2.476 -0.012; H -1.304 -0.235 2.214; H -0.398 2.130 -1.525; H 1.085 -1.615 1.697; H -2.512 -0.393 -0.604; H 2.115 1.472 -0.447; O 1.919 -1.317 3.130; H 1.597 -0.466 3.524; H 1.940 -1.971 3.844; O 2.764 2.407 -1.594; H 3.476 1.994 -2.108; H 3.164 3.196 -1.142; O 0.955 1.097 3.826; H 0.481 1.343 4.658; H 1.348 1.919 3.457; O 1.692 3.126 2.136; H 1.804 2.402 1.478; H 2.461 3.705 2.024; O 3.708 -0.530 1.264; H 3.263 -0.873 2.077; H 4.517 -0.082 1.555; O -3.455 0.848 -0.935; H -3.847 0.814 -1.822; H -2.677 1.442 -1.012; O 0.340 2.861 -2.766; H 0.153 3.812 -2.773; H 1.274 2.781 -2.452; O -0.728 3.739 1.000; H 0.126 3.634 1.486; H -1.417 3.665 1.677; O 2.929 -2.488 -0.520; H 3.452 -1.832 -0.008; H 2.778 -2.066 -1.382; O -0.408 1.656 6.126; H -1.256 2.098 5.960; H 0.056 2.244 6.743; O 3.727 4.580 -0.295; H 4.219 4.360 0.512; H 2.989 5.131 0.012; O -2.230 -1.638 2.419; H -2.322 -1.738 1.451; H -3.130 -1.487 2.745"}, {"species": "[RhCl(OH)(H₂O)₄]⁺", "spin": "singlet", "spins_tried": ["singlet"], "coordination_number": 6, "shape": "octahedral", "opposite_each_other": ["Cl and H₂O", "H₂O and H₂O", "H₂O and OH"], "bonds_to_the_centre": [{"donor": "Cl", "B3LYP-D4_lengths_Å": [2.319], "ωB97M-V_bond_orders": [0.58]}, {"donor": "OH", "B3LYP-D4_lengths_Å": [1.967], "ωB97M-V_bond_orders": [0.6]}, {"donor": "H₂O", "B3LYP-D4_lengths_Å": [2.056, 2.059, 2.11, 2.139], "ωB97M-V_bond_orders": [0.34, 0.34, 0.26, 0.24]}], "ωB97M-V_charges_e": {"Rh": 1.29, "Cl": -0.54, "H₂O, on average": 0.2, "OH": -0.54}, "most_positive_proton": {"on": "O", "ωB97M-V_charge_e": 0.446, "B3LYP-D4_bond_length_Å": 0.975}, "ωB97M-V_levels_eV": {"highest filled": -9.926, "lowest empty": -0.26}, "ωB97M-V_dipole_D": 9.48, "ωB97M-V_SMD_solvation_energy_kJ_per_mol": -369.7, "CCSD_T1_diagnostic": 0.0198, "B3LYP-D4_zero_point_energy_kJ_per_mol": 307.4, "symmetry_number": 1, "searched": {"relaxations by the learned potential": 132, "constitutions ranked by DFT": 2, "forms that DFT began to relax": 7}, "B3LYP-D4_harmonic_wavenumbers_cm⁻¹": "82 100 118 131 140 148 154 163 181 190 195 209 221 235 336 377 393 442 444 569 596 618 657 668 719 738 773 833 952 1580 1589 1597 1600 3682 3690 3707 3719 3751 3759 3763 3779 3791", "B3LYP-D4_atoms_Å": "Rh 0.000 0.000 0.000; Cl -0.737 2.193 0.159; O 1.097 0.467 -1.679; O -1.515 -0.520 -1.143; O 1.728 0.412 1.192; O -1.079 -0.506 1.676; O 0.623 -2.014 -0.097; H 1.837 -0.151 -1.819; H 0.534 0.381 -2.472; H -2.101 0.249 -1.229; H 1.687 -0.010 2.068; H 1.850 1.361 1.370; H -1.927 -0.909 1.412; H -1.318 0.270 2.216; H 0.100 -2.509 -0.752; H 1.551 -2.114 -0.375", "its_clusters_with_outer_waters": [{"hydrogen_bonds_given_to_the_outer_waters": 8, "hydrogen_bonds_taken_from_them": 5, "ωB97M-V_charge_on_them_e": 0.4, "B3LYP-D4_bonds_to_the_centre_Å": {"Cl": [2.35], "OH": [2.011], "H₂O": [2.05, 2.068, 2.082, 2.106]}, "ωB97M-V_chemical_potential_less_that_with_no_outer_waters_kJ_per_mol": -51.6}], "the_first_cluster's_B3LYP-D4_atoms_Å": "Rh 0.000 0.000 0.000; Cl -0.609 2.203 0.548; O 1.229 0.761 -1.454; O -1.528 -0.127 -1.302; O 1.656 0.073 1.299; O -1.203 -0.774 1.493; O 0.531 -1.970 -0.417; H 1.994 0.157 -1.699; H 0.713 0.934 -2.284; H -2.255 0.418 -0.962; H 1.361 -0.008 2.247; H 2.166 0.936 1.199; H -1.555 -1.688 1.244; H -2.013 -0.205 1.645; H 0.398 -2.324 -1.341; H 1.479 -2.138 -0.191; O 3.029 2.281 0.910; H 3.594 2.077 0.120; H 2.386 2.938 0.601; O 0.270 -3.162 -2.786; H 0.977 -2.797 -3.377; H 0.507 -4.091 -2.645; O -0.548 0.979 -3.451; H -1.075 0.552 -2.703; H -0.940 1.852 -3.598; O 2.219 -1.974 -4.262; H 2.736 -2.511 -4.881; H 1.701 -1.329 -4.819; O 3.314 -0.713 -2.097; H 3.024 -1.216 -2.897; H 3.382 -1.353 -1.357; O 3.128 -2.032 0.322; H 3.539 -2.691 0.901; H 2.846 -1.283 0.894; O -2.233 -3.105 0.830; H -1.616 -3.833 1.000; H -2.291 -3.036 -0.161; O 0.477 -0.327 3.659; H 0.786 -1.103 4.150; H -0.261 -0.649 3.097; O -2.388 -2.584 -1.828; H -2.116 -1.640 -1.640; H -1.609 -2.939 -2.296; O 0.631 -0.258 -5.585; H 0.163 0.205 -4.847; H 1.086 0.443 -6.076; O -3.256 0.891 1.783; H -2.729 1.670 1.522; H -3.520 1.060 2.701; O 4.634 1.564 -1.189; H 4.729 2.233 -1.884; H 4.224 0.789 -1.633"}], "run_times": ["a search by a learned potential (OrbMol-v2, with a cheap continuum), with single points and forces by B3LYP-D4 in C-PCM water in PySCF, 2 runs (16 to 17 atoms): 145 to 160 s each on 8 vCPUs (AMD EPYC, Intel Xeon).", "relaxation of the likeliest forms by B3LYP-D4 in C-PCM water, in PySCF, 2 runs (16 to 17 atoms): 340 to 409 s each on 8 vCPUs (AMD EPYC).", "a search by a learned potential (OrbMol-v2, with a cheap continuum), with single points by B3LYP-D4 in C-PCM water in PySCF (3 atoms): 18 s on 8 vCPUs (AMD EPYC).", "relaxation of the likeliest forms by B3LYP-D4 in C-PCM water, in PySCF (3 atoms): 17 s on 4 vCPUs (AMD EPYC).", "vibrations by B3LYP-D4 in C-PCM water, in PySCF (3 atoms): 5 s on 4 vCPUs (AMD EPYC).", "def2-TZVPD single points in PySCF, in four functionals in SMD water, and in ωB97M-V also in C-PCM and a vacuum, 7 runs (3 to 17 atoms): 11 to 423 s each on 4 vCPUs (AMD EPYC, Intel Xeon).", "vibrations by B3LYP-D4 in C-PCM water, in PySCF, 2 runs (16 to 17 atoms): 216 to 241 s each on 16 vCPUs (AMD EPYC).", "a search of outer waters by a learned potential (OrbMol-v2, with a cheap continuum), 2 runs (52 to 53 atoms): 1,073 to 1,260 s each on 32 vCPUs (AMD EPYC).", "relaxation with outer waters by B3LYP-D4 in C-PCM water, in PySCF, 2 runs (52 to 53 atoms): 495 to 1,812 s each on 16 vCPUs (AMD EPYC).", "vibrations with outer waters by B3LYP-D4 in C-PCM water, in PySCF, 4 runs (52 to 53 atoms): 1,915 to 2,639 s each on 32 vCPUs (AMD EPYC, Intel Xeon).", "def2-TZVPD single points in PySCF, in three functionals in SMD water, 2 runs (52 to 53 atoms): 1,441 to 1,638 s each on 16 vCPUs (AMD EPYC)."]}